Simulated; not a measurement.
{"series": "Adatoms on Mo(110) with Au in a quarter of its top layer", "what_changes": "the adatom", "about": "These values are gathered from the members' own records, and the series may have further members that aren't given here. A pair of members is compared in the methods that have both. The methods disagree on it if two put it in opposite orders, each by more than any stated margin, and it's otherwise too close to tell if one is within that margin. Signs are counted likewise. A percentage is null where the mean size is within the margin. Agreement between methods doesn't show that they're right.", "quantities": [{"quantity": "barrier for hopping, in the easiest direction, in eV", "methods_and_checks": ["Plane-wave PAW in the DFT code. Sites and paths were searched on a learned potential that was corrected to each member's first method, and were converged in every semilocal one, while any hybrid's values are single points. A barrier for hopping is the highest saddle on the lowest route that was found from the adatom's lowest site to a copy of it, less that site's energy. On flat faces, mostly of metals, r²SCAN+rVV10's barriers have a median error of 26% against 87 measurements, which misses our mark of 20%. No strained, capped, alloyed or partly covered metal was among them."], "members": [{"member": "Co", "note": "Its own record lists a doubt.", "r²SCAN+rVV10": 0.791, "PBEsol": 1.098, "RPBE": 0.947}, {"member": "Cu", "r²SCAN+rVV10": 0.571, "PBEsol": 0.579, "RPBE": 0.505}, {"member": "Mo", "note": "Its own record lists a doubt, and the adatom is only metastable on the surface. A rearranged structure has an adsorption energy of -6.51 eV in r²SCAN+rVV10.", "r²SCAN+rVV10": 1.406, "PBEsol": 1.419, "RPBE": 1.212}, {"member": "Ru", "r²SCAN+rVV10": 1.457, "PBEsol": 1.447, "RPBE": 1.359}, {"member": "W", "note": "Its own record lists a doubt, and the adatom is only metastable on the surface. A rearranged structure has an adsorption energy of -8.58 eV in r²SCAN+rVV10.", "r²SCAN+rVV10": 1.493, "PBEsol": 1.506, "RPBE": 1.31}], "agreement": {"margin": 0.02, "all methods": {"on_each_member's_sign": {"agree": 5, "disagree": 0}, "on_each_pair's_order": {"agree": 9, "disagree": 1}}, "PBEsol against r²SCAN+rVV10": {"on_each_member's_sign": {"agree": 5, "disagree": 0}, "on_each_pair's_order": {"agree": 10, "disagree": 0}, "mean_difference": 0.0662, "mean_absolute_difference_as_percent_of_the_mean_size": 6.1, "mean_absolute_difference_in_changes_between_members_as_percent_of_their_mean_size": 25.5}, "RPBE against r²SCAN+rVV10": {"on_each_member's_sign": {"agree": 5, "disagree": 0}, "on_each_pair's_order": {"agree": 9, "disagree": 1}, "mean_difference": -0.077, "mean_absolute_difference_as_percent_of_the_mean_size": 12.2, "mean_absolute_difference_in_changes_between_members_as_percent_of_their_mean_size": 32.5}}}, {"quantity": "barrier for exchange with a surface atom, in eV", "methods_and_checks": ["Plane-wave PAW in the DFT code. Sites and paths were searched on a learned potential that was corrected to each member's first method, and were converged in every semilocal one, while any hybrid's values are single points. In an exchange the adatom takes a surface atom's place, and that atom becomes the adatom. On flat faces, mostly of metals, r²SCAN+rVV10's barriers have a median error of 26% against 87 measurements, which misses our mark of 20%. No strained, capped, alloyed or partly covered metal was among them."], "members": [{"member": "Co", "note": "Its own record lists a doubt.", "r²SCAN+rVV10": 0.555, "PBEsol": 0.654, "RPBE": 0.549}, {"member": "Cu", "r²SCAN+rVV10": 0.5, "PBEsol": 0.598, "RPBE": 0.432}, {"member": "Mo", "note": "Its own record lists a doubt, and the adatom is only metastable on the surface. A rearranged structure has an adsorption energy of -6.51 eV in r²SCAN+rVV10.", "r²SCAN+rVV10": 0.957, "PBEsol": 0.947}, {"member": "Ru", "r²SCAN+rVV10": 0.799, "PBEsol": 0.804, "RPBE": 0.687}, {"member": "W", "note": "Its own record lists a doubt, and the adatom is only metastable on the surface. A rearranged structure has an adsorption energy of -8.58 eV in r²SCAN+rVV10.", "r²SCAN+rVV10": 0.92, "PBEsol": 0.924, "RPBE": 0.817}], "agreement": {"margin": 0.02, "all methods": {"on_each_member's_sign": {"agree": 5, "disagree": 0}, "on_each_pair's_order": {"agree": 10, "disagree": 0}}, "PBEsol against r²SCAN+rVV10": {"on_each_member's_sign": {"agree": 5, "disagree": 0}, "on_each_pair's_order": {"agree": 10, "disagree": 0}, "mean_difference": 0.0392, "mean_absolute_difference_as_percent_of_the_mean_size": 5.8, "mean_absolute_difference_in_changes_between_members_as_percent_of_their_mean_size": 24.4}, "RPBE against r²SCAN+rVV10": {"on_each_member's_sign": {"agree": 4, "disagree": 0}, "on_each_pair's_order": {"agree": 6, "disagree": 0}, "mean_difference": -0.0723, "mean_absolute_difference_as_percent_of_the_mean_size": 10.4, "mean_absolute_difference_in_changes_between_members_as_percent_of_their_mean_size": 23.5}}}, {"quantity": "adsorption energy, in eV", "methods_and_checks": ["Plane-wave PAW in the DFT code. Sites and paths were searched on a learned potential that was corrected to each member's first method, and were converged in every semilocal one, while any hybrid's values are single points. An adsorption energy is from the clean slab and the free atom, and is negative where the atom binds. Against 26 measured adsorption energies of metal atoms, nearly all on metals, r²SCAN+rVV10's median error is 26% (0.53 eV; always guessing the measured median gives 15%), and it binds too strongly in 21. That misses our mark of 10%."], "members": [{"member": "Co", "note": "Its own record lists a doubt.", "r²SCAN+rVV10": -4.199, "PBEsol": -5.18, "RPBE": -3.899}, {"member": "Cu", "r²SCAN+rVV10": -3.742, "PBEsol": -3.737, "RPBE": -2.916}, {"member": "Mo", "note": "Its own record lists a doubt, and the adatom is only metastable on the surface. A rearranged structure has an adsorption energy of -6.51 eV in r²SCAN+rVV10.", "r²SCAN+rVV10": -4.84, "PBEsol": -5.948, "RPBE": -4.668}, {"member": "Ru", "r²SCAN+rVV10": -6.104, "PBEsol": -7.081, "RPBE": -5.628}, {"member": "W", "note": "Its own record lists a doubt, and the adatom is only metastable on the surface. A rearranged structure has an adsorption energy of -8.58 eV in r²SCAN+rVV10.", "r²SCAN+rVV10": -6.476, "PBEsol": -7.366, "RPBE": -6.05}], "agreement": {"margin": 0.02, "all methods": {"on_each_member's_sign": {"agree": 5, "disagree": 0}, "on_each_pair's_order": {"agree": 10, "disagree": 0}}, "PBEsol against r²SCAN+rVV10": {"on_each_member's_sign": {"agree": 5, "disagree": 0}, "on_each_pair's_order": {"agree": 10, "disagree": 0}, "mean_difference": -0.79, "mean_absolute_difference_as_percent_of_the_mean_size": 15.6, "mean_absolute_difference_in_changes_between_members_as_percent_of_their_mean_size": 31.4}, "RPBE against r²SCAN+rVV10": {"on_each_member's_sign": {"agree": 5, "disagree": 0}, "on_each_pair's_order": {"agree": 10, "disagree": 0}, "mean_difference": 0.44, "mean_absolute_difference_as_percent_of_the_mean_size": 8.7, "mean_absolute_difference_in_changes_between_members_as_percent_of_their_mean_size": 20.1}}}]}